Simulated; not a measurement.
{"material": "amorphous Zn₇₄In₂₆ oxide", "family": "amorphous oxide semiconductors", "design": {"base": "Zn", "second": "In", "second_percent": 26, "third": null, "third_percent": 0, "fourth": null, "fourth_percent": 0}, "nominal_atomic_percent": {"In": 12.21, "O": 53.05, "Zn": 34.74}, "method": "One cell of this glass, which learned potentials quenched from the melt and DFT then relaxed. One cell's values scatter about the glass's. Springs kept the hot anions from pairing. So fast a quench leaves more disorder than a real glass has, and the composition may really crystallise or unmix. VASP then calculated the cells in r²SCAN+rVV10 at one k-point, without spin. A cell counts as relaxed if no force is over 0.15 eV/Å. A learned potential proposes how the ions follow a strain or a field, and directions in which it slides are pinned. That can leave one cell's modulus a fifth too high. The moduli are Voigt's averages, an upper bound. Neighbours are counted within 1.32 times the cation's usual distance to its three nearest anions, and their means are over the cations. The mean bond length averages each kind of bond's median. The formation energy is from the elements' crystals and molecules, whose runs had their own cutoff and k-meshes, with no correction. The electrons' responses are plain r²SCAN's. ε∞ is from our DFT code, by perturbation theory on a 3×3×3 mesh, with the cells as VASP had relaxed them. The ions' part of κ is VASP's, with Born charges from a finite field at one k-point. The spectrum is VASP's, of independent electrons on a 3×3×3 mesh, with the empty bands raised by HSE06's shift. Tauc's line is fitted where α is 30,000 to 200,000 per cm, and no gap is given where it ends well below the cells' lowest transitions. The index is at 633 nm, from our DFT code's ε∞, with that spectrum's dispersion.", "check_against_measurements": {"summary": "Against measurements on dense films and bulk glasses of oxides and oxynitrides, this method's mean error, and its root-mean-square error in a change, were: density 1% low and 5% (45 cases); Young's modulus 18% low and 21% (29 cases); index 1% high and 3% (34 cases); dielectric constant κ 3% low and 37% (76 cases); Tauc gap 13% low and 23% (31 cases, and 1 with no value). Over amorphous materials of all sorts, they were 1% high and 2% for 50 bond lengths, and 1% high and 13% for 53 coordination numbers. No formation energy or thermal conductivity was compared. Those cases had ε∞ from VASP's finite field at one k-point, so the index and κ with our DFT code's ε∞ haven't been compared with measurements.", "properties": {"density": {"bar": "met", "least_change_taken_as_resolved": "12%"}, "Young's modulus": {"bar": "missed, with an error in a change of 21% (23% among films), against a bar of 11% and 64% for predicting no change", "least_change_taken_as_resolved": "26%"}, "refractive index": {"bar": "missed, with an error in a change of 4.1% among films, against a bar of 3.5% and 19% for predicting no change", "least_change_taken_as_resolved": "7%"}, "dielectric constant κ": {"bar": "missed, with an error in a change of 37% (45% among films), against a bar of 15% and 90% for predicting no change", "least_change_taken_as_resolved": "57%"}, "mean bond length": {"bar": "missed, with an error in a change of 2.7% among films, against a bar of 2% and 22% for predicting no change", "least_change_taken_as_resolved": "4%"}, "mean coordination number": {"bar": "missed, with an error in a change of 13% (15% among films), against a bar of 10% and 69% for predicting no change", "least_change_taken_as_resolved": "17%"}}}, "atoms_in_the_cell": {"In": 12, "O": 52, "Zn": 34}, "density_g_per_cm3": 6.002, "youngs_modulus_gpa": 93.107, "mean_coordination": 4.5, "mean_bond_length_angstrom": 2.04, "formation_energy_ev_per_atom": -1.582, "static_dielectric_constant": 17.224, "refractive_index": 2.235, "bulk_modulus_gpa": 110.194, "shear_modulus_gpa": 34.251, "electronic_dielectric_constant": 4.53, "hse06_gap_between_levels_at_gamma_ev": 2.115, "failures": [], "structure_from_the_learned_potential": {"cubic_cell_side_angstrom": 10.731, "positions_angstrom": {"In": [[4.668, 3.17, 1.602], [8.244, 5.015, 4.556], [2.104, 6.089, 8.791], [1.97, 7.805, 5.869], [2.874, 0.026, 0.619], [2.266, 2.846, 7.241], [5.315, 10.676, 3.116], [8.172, 9.665, 8.73], [8.557, 9.894, 1.323], [10.572, 7.102, 0.093], [0.291, 1.526, 1.689], [9.649, 6.717, 7.142]], "O": [[3.376, 8.927, 6.999], [9.429, 6.033, 9.208], [9.266, 8.72, 10.509], [6.077, 9.256, 4.661], [10.054, 6.163, 4.675], [1.242, 7.981, 9.445], [9.189, 0.309, 5.3], [3.397, 9.799, 2.476], [7.765, 0.436, 10.444], [9.336, 8.723, 7.122], [8.14, 5.381, 6.592], [6.393, 6.679, 0.594], [6.593, 9.32, 1.941], [9.294, 6.002, 1.555], [3.785, 4.298, 0.106], [6.679, 3.809, 0.916], [5.637, 1.357, 1.542], [9.046, 8.74, 3.107], [0.713, 1.006, 3.624], [1.048, 4.13, 2.794], [9.436, 3.179, 5.382], [8.927, 1.004, 2.296], [3.969, 1.665, 6.866], [3.658, 6.342, 2.039], [5.338, 6.656, 6.477], [8.645, 3.179, 8.796], [9.939, 0.164, 8.7], [1.196, 9.111, 4.488], [6.573, 1.227, 4.335], [5.576, 2.342, 9.353], [0.759, 10.446, 0.826], [4.394, 3.871, 3.584], [8.365, 3.674, 2.983], [3.457, 7.289, 4.492], [6.751, 8.202, 9.169], [10.039, 2.887, 0.432], [6.368, 3.195, 6.362], [3.888, 7.08, 9.477], [1.032, 7.296, 1.936], [3.708, 1.278, 4.024], [2.354, 10.619, 9.22], [1.127, 5.26, 10.538], [1.645, 3.366, 5.335], [3.263, 4.596, 7.87], [1.217, 0.75, 6.496], [6.711, 6.186, 3.584], [4.628, 9.888, 10.439], [6.941, 0.109, 7.465], [1.022, 3.06, 8.867], [2.52, 2.077, 1.189], [1.002, 6.342, 6.946], [6.218, 5.208, 8.866]], "Zn": [[2.045, 3.32, 10.459], [4.592, 4.002, 9.056], [8.415, 1.876, 4.14], [7.058, 3.635, 9.759], [7.603, 6.486, 9.753], [10.347, 10.408, 6.846], [0.523, 4.726, 4.738], [8.328, 3.301, 6.946], [5.083, 2.393, 5.001], [0.516, 9.858, 9.68], [9.975, 4.224, 1.92], [2.704, 8.001, 2.743], [0.177, 1.887, 5.301], [6.12, 5.021, 6.846], [5.918, 8.56, 0.276], [5.795, 1.607, 7.563], [2.329, 10.672, 4.065], [5.817, 0.705, 10.373], [10.223, 10.0, 4.031], [4.635, 5.847, 3.718], [7.356, 5.472, 1.777], [10.258, 4.194, 9.492], [2.548, 2.88, 3.634], [3.219, 8.875, 9.16], [7.272, 10.517, 5.626], [10.188, 7.18, 3.025], [7.129, 8.108, 3.435], [2.897, 0.085, 7.286], [5.405, 7.166, 8.268], [9.265, 1.601, 9.739], [1.927, 5.508, 1.697], [7.561, 2.219, 1.621], [4.544, 6.152, 0.359], [4.81, 8.271, 5.66]]}}, "structure_relaxed_by_dft": {"cubic_cell_side_angstrom": 10.704, "positions_angstrom": {"In": [[4.63, 3.152, 1.591], [8.201, 5.02, 4.561], [2.093, 6.055, 8.769], [1.955, 7.753, 5.848], [2.859, 0.025, 0.608], [2.248, 2.829, 7.224], [5.306, 10.644, 3.103], [8.151, 9.64, 8.707], [8.549, 9.883, 1.332], [10.536, 7.09, 0.088], [0.298, 1.539, 1.707], [9.622, 6.714, 7.103]], "O": [[3.365, 8.883, 6.971], [9.404, 6.03, 9.173], [9.244, 8.709, 10.487], [6.065, 9.25, 4.641], [10.012, 6.169, 4.675], [1.232, 7.963, 9.408], [9.186, 0.344, 5.316], [3.395, 9.759, 2.447], [7.747, 0.424, 10.419], [9.335, 8.721, 7.097], [8.115, 5.369, 6.592], [6.374, 6.656, 0.573], [6.582, 9.304, 1.924], [9.253, 6.012, 1.551], [3.755, 4.258, 0.078], [6.643, 3.8, 0.938], [5.607, 1.342, 1.53], [9.018, 8.744, 3.123], [0.745, 1.014, 3.627], [1.022, 4.103, 2.78], [9.461, 3.205, 5.388], [8.922, 1.02, 2.301], [3.97, 1.667, 6.851], [3.664, 6.296, 2.004], [5.34, 6.635, 6.426], [8.614, 3.169, 8.795], [9.909, 0.179, 8.69], [1.175, 9.108, 4.538], [6.586, 1.238, 4.288], [5.56, 2.318, 9.337], [0.743, 10.424, 0.842], [4.389, 3.844, 3.578], [8.344, 3.669, 2.997], [3.431, 7.261, 4.461], [6.74, 8.168, 9.114], [10.047, 2.893, 0.428], [6.384, 3.178, 6.332], [3.866, 7.047, 9.433], [1.029, 7.279, 1.93], [3.72, 1.242, 4.011], [2.342, 10.609, 9.195], [1.113, 5.257, 10.521], [1.668, 3.388, 5.321], [3.252, 4.591, 7.814], [1.23, 0.8, 6.535], [6.682, 6.174, 3.576], [4.599, 9.838, 10.404], [6.904, 0.078, 7.442], [1.0, 3.074, 8.839], [2.516, 2.07, 1.204], [0.991, 6.301, 6.934], [6.179, 5.173, 8.845]], "Zn": [[1.992, 3.311, 10.454], [4.556, 3.949, 9.002], [8.428, 1.896, 4.153], [7.029, 3.614, 9.76], [7.57, 6.445, 9.697], [10.347, 10.413, 6.855], [0.503, 4.71, 4.727], [8.336, 3.307, 6.944], [5.078, 2.376, 4.99], [0.503, 9.832, 9.662], [9.927, 4.231, 1.901], [2.728, 7.961, 2.686], [0.205, 1.895, 5.292], [6.095, 4.993, 6.83], [5.908, 8.53, 0.263], [5.794, 1.597, 7.545], [2.336, 10.606, 4.03], [5.802, 0.672, 10.342], [10.199, 9.984, 4.054], [4.614, 5.821, 3.713], [7.325, 5.468, 1.769], [10.217, 4.206, 9.456], [2.542, 2.852, 3.639], [3.204, 8.848, 9.131], [7.268, 10.511, 5.598], [10.16, 7.185, 3.024], [7.107, 8.088, 3.418], [2.911, 0.072, 7.255], [5.371, 7.159, 8.218], [9.251, 1.606, 9.747], [1.92, 5.48, 1.702], [7.501, 2.202, 1.673], [4.545, 6.088, 0.312], [4.799, 8.25, 5.619]]}}, "run_times": ["r²SCAN response to a field in our DFT code, 4 runs (98 to 100 atoms): 28 to 38 s each on one H100."]}